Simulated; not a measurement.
{"formula": "C10H10AgN3O5", "space_group": "P-1", "property": "effective masses", "method": {"name": "r²SCAN+rVV10 without spin–orbit coupling or phonons, as the bare bands' conductivity masses, averaged over each edge's carriers at 300 K", "program": "The DFT code and BoltzTraP2 26.3.1"}, "notes": ["A carrier's mass is the harmonic mean over directions.", "The distance to the next band is the least at one k-point, among the states within 0.1 eV of the edge.", "Coordinates of k are in the reciprocal axes of the conventional cell.", "The remaining notes are on the crystal's structure and ground state.", "r²SCAN+rVV10 puts Cu's and Ag's filled d levels too high, so such a compound's gap is typically 0.6 to 1.1 eV too narrow, and can close."], "caution": "Some of these results are doubtful; see the notes after them.", "values": {"electron_mass_mₑ": 2.3, "electron_masses_by_direction_mₑ": {"at 18° from c": 1.6, "at 13° from the normal to the bc plane": 2.1, "at 8° from b": 4.6}, "electron_density_of_states_mass_mₑ": 2.3, "effective_density_of_conduction_states_at_300_K_per_cm3": 8.5e+19, "conduction_bottom_at": "zone-boundary point k = (0, 0.5, 0.5)", "distance_to_the_next_conduction_band_eV": 0.21, "hole_mass_mₑ": 7.9, "hole_masses_by_direction_mₑ": {"at 11° from b": 3.5, "at 12° from the normal to the bc plane": 14, "at 10° from the normal to the ab plane": 39}, "hole_density_of_states_mass_mₑ": 8.3, "effective_density_of_valence_states_at_300_K_per_cm3": 6.1e+20, "valence_top_at": "zone-boundary point k = (0, 0, 0.5)", "distance_to_the_next_valence_band_eV": 0.01}, "structure": {"cell": {"a": 8.049, "b": 8.308, "c": 10.4, "alpha": 70.72, "beta": 75.84, "gamma": 59.77}, "sites": [["Ag", "2i", 0.1179, 0.4202, 0.2988], ["C", "2i", 0.0177, 0.7463, 0.0314], ["C", "2i", 0.0859, 0.1303, 0.0802], ["C", "2i", 0.1936, 0.3854, 0.889], ["C", "2i", 0.204, 0.0257, 0.487], ["C", "2i", 0.2485, 0.136, 0.0967], ["C", "2i", 0.2572, 0.8715, 0.6023], ["C", "2i", 0.2737, 0.2023, 0.5776], ["C", "2i", 0.3052, 0.2649, 0.9987], ["C", "2i", 0.3184, 0.8885, 0.7094], ["C", "2i", 0.3252, 0.0562, 0.6963], ["O", "2i", 0.2122, 0.6323, 0.3979], ["O", "2i", 0.2499, 0.709, 0.6153], ["O", "2i", 0.3788, 0.5638, 0.208], ["O", "2i", 0.4343, 0.7231, 0.3071], ["O", "2i", 0.4614, 0.2729, 0.0136], ["N", "2i", 0.036, 0.3795, 0.875], ["N", "2i", 0.214, 0.1864, 0.475], ["N", "2i", 0.3439, 0.6407, 0.3044], ["H", "2i", 0.0382, 0.0308, 0.154], ["H", "2i", 0.1465, 0.7446, 0.0476], ["H", "2i", 0.1543, 0.0183, 0.4023], ["H", "2i", 0.2326, 0.4882, 0.811], ["H", "2i", 0.2294, 0.7002, 0.528], ["H", "2i", 0.2818, 0.3336, 0.5626], ["H", "2i", 0.3333, 0.0395, 0.182], ["H", "2i", 0.3631, 0.7702, 0.7994], ["H", "2i", 0.3712, 0.0742, 0.7777], ["H", "2i", 0.5031, 0.3467, 0.9277]], "relaxed_in": "r²SCAN+rVV10", "starting_structure": "a measured one from the Crystallography Open Database"}, "ground_state": {"method": "r²SCAN+rVV10", "program": "dft", "energy_above_hull_meV_per_atom": 372, "magnetic_order": "none"}, "notes_on_the_results": {"on_the_method": {"known_error": "We have no test on crystals of molecules or on bands as narrow as its holes', whose masses depend strongly on the functional, and whose real carriers often hop as small polarons."}}, "run_times": {"this_property": ["r²SCAN+rVV10 single point with band energies, 6 runs (58 atoms, 18 k-points): from 16 s (bands at 1 k-point) to 2.0 min (bands at 320 k-points) on 16 vCPUs, summing to 5.5 min.", "BoltzTraP2, band interpolation and Boltzmann transport (58 atoms, 8 bands, 380 irreducible k-points): 5 s on 4 vCPUs (AMD EPYC).", "Together these used 89 vCPU-minutes."]}}